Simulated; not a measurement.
{"formula": "KBiP2Se6", "space_group": "P2_1", "property": "orbital make-up of the electronic states", "method": {"name": "r²SCAN+rVV10, with Löwdin's projections of the states", "program": "our DFT code", "known_error": "In our tests on 61 crystals, our DFT code and VASP agreed within 0.05 eV on a centre and 1 point on a share nine times in ten, but another choice of orbitals often changes a share by 10 to 60% of itself, and typically moves a centre by 0.1 eV, or by 0.3 for an early metal's d and 0.7 for a metal's p."}, "notes": ["Our DFT code projects the states on free atoms' orbitals, made orthogonal by Löwdin's method, and our own script averages over energy, so counts and shares are approximate.", "A shell's centre is the mean energy of the middle 80% of its filled states, over all its element's atoms, and its marks are the means around their 10% and 90% points. Its count includes its share of the bonds, so a formally empty shell has one too.", "Energies are from the valence-band top, and states are counted down to −17 eV. A shell may have gaps between its marks, so its centre is a mean and needn't be a level. Weight in a distant band can pull a mark far out, and the centre too.", "The shares of the highest filled and the lowest empty state are means over any states that are degenerate with them. Those within 0.3 eV can differ, since a flatter band nearby can outweigh that state.", "The rest of the states lies in shells that aren't named, such as most elements' outer s, or in no orbital, as between the atoms. Most metals' empty p shells aren't projected on, so their neighbours' counts and shares take in part of that weight.", "These states are calculated without spin–orbit coupling, which would split Bi 6p and Se 4p.", "The remaining notes are on the crystal's structure and ground state.", "Without spin–orbit coupling, the gap in r²SCAN+rVV10 of a compound of Pb, Bi or Po can be far wider than the real one, as it is in PbTe and Bi₂Te₃.", "With spin–orbit coupling a gap in r²SCAN+rVV10 is usually too narrow, so it needn't be nearer the real one than the gap without."], "values": {"filled_shells": {"K 3p": {"electrons_per_atom": 6.0, "centre_eV": -12.88, "lower_mark_eV": -13.1, "upper_mark_eV": -12.6}, "Bi 6s": {"electrons_per_atom": 2.0, "centre_eV": -10.23, "lower_mark_eV": -12.6, "upper_mark_eV": -4.6}, "Bi 6p": {"electrons_per_atom": 2.2, "centre_eV": null, "lower_mark_eV": null, "upper_mark_eV": -1.6}, "P 3p": {"electrons_per_atom": 3.0, "centre_eV": null, "lower_mark_eV": null, "upper_mark_eV": -2.4}, "Se 4p": {"electrons_per_atom": 4.5, "centre_eV": -2.01, "lower_mark_eV": -5.7, "upper_mark_eV": -0.4}}, "shares_within_0.3_eV_of_the_valence_band_top_percent": {"Se 4p": 94, "P 3p": 1, "Bi 6p": 1, "Bi 6s": 1, "the rest": 3}, "shares_within_0.3_eV_of_the_conduction_band_bottom_percent": {"Bi 6p": 42, "Se 4p": 34, "P 3p": 8, "the rest": 16}, "shares_of_the_highest_filled_state_percent": {"Se 4p": 94, "P 3p": 2, "Bi 6p": 1, "the rest": 3}, "shares_of_the_lowest_empty_state_percent": {"Se 4p": 38, "Bi 6p": 34, "P 3p": 8, "the rest": 20}}, "structure": {"cell": {"a": 6.931, "b": 7.632, "c": 10.211, "beta": 91.35}, "sites": [["K", "2a", 0.1958, 0, 0.4968], ["Bi", "2a", 0.2898, 0.763, 0.9788], ["P", "2a", 0.1898, 0.2887, 0.8215], ["P", "2a", 0.3017, 0.5095, 0.6975], ["Se", "2a", 0.0777, 0.6939, 0.2652], ["Se", "2a", 0.0853, 0.7149, 0.7261], ["Se", "2a", 0.1463, 0.41, 0.0177], ["Se", "2a", 0.3353, 0.4206, 0.5021], ["Se", "2a", 0.4268, 0.0945, 0.8228], ["Se", "2a", 0.4373, 0.1003, 0.1904]], "relaxed_in": "r²SCAN+rVV10", "starting_structure": "a measured one from the Crystallography Open Database"}, "ground_state": {"method": "r²SCAN+rVV10", "program": "our DFT code", "energy_above_hull_meV_per_atom": 0, "magnetic_order": "none"}, "notes_on_the_results": {"notes": ["Part of Bi 6p lies far down, among the s bands, which pull its lower mark down to −10.0 eV, and can pull its centre too, which comes out at −3.50 eV, so neither is given as a value.", "Part of P 3p lies far down, among the s bands, which pull its lower mark down to −12.9 eV, and can pull its centre too, which comes out at −6.17 eV, so neither is given as a value.", "The highest energy at which K 3p holds most of the states is −12.75 eV, with no empty range between that and the next filled states."]}, "run_times": {"this_property": ["Our DFT code, r²SCAN+rVV10 single point with density of states (20 atoms, 48 k-points, 384-point k-mesh for the density of states): 2.4 min on 16 vCPUs (AMD EPYC)."]}}